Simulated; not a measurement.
{"formula": "Ag4GaTe5", "space_group": "I4/m", "property": "plasma frequency and Fermi velocity", "method": {"name": "r²SCAN+rVV10", "program": "The DFT code and BoltzTraP2 26.3.1", "known_error": "In our tests on 28 metals, its plasma frequencies missed the measured ones by 13% in the median and were mostly too high, most of all in the magnets Fe and FeSn, at 1.7 and 2.6 times the measured."}, "notes": ["BoltzTraP2 interpolated the bands from 914 irreducible k-points. The sums over the Fermi surface are at 300 K, without spin–orbit coupling. The plasma frequency is Drude's, unscreened. All electrons are taken to have one mean free path λ, which isn't calculated. Correlations that make electrons heavier are left out."], "structure": {"cell": {"a": 9.184, "c": 5.768}, "sites": [["Ag", "8h", 0.2048, 0.3968, 0], ["Ga", "2a", 0, 0, 0], ["Te", "2b", 0, 0, 0.5], ["Te", "8h", 0.0874, 0.7064, 0]], "relaxed_in": "r²SCAN+rVV10", "starting_structure": "a calculated one from the Alexandria database"}, "values": {"plasma_frequency_eV": 4.5, "rms_fermi_velocity_1e5_m_per_s": 6.26, "resistivity_times_mean_free_path_1e-16_ohm_m2": 15.9, "lowest_plasma_frequency_eV": 4.28, "highest_plasma_frequency_eV": 4.92, "resistivity_times_mean_free_path_along_best_axis_1e-16_ohm_m2": 13.9, "resistivity_times_mean_free_path_along_worst_axis_1e-16_ohm_m2": 17.2}, "ground_state": {"method": "r²SCAN+rVV10", "program": "dft", "energy_above_hull_meV_per_atom": 74, "magnetic_order": "none"}, "notes_on_the_results": {"notes": ["The plasma frequency is 4.28 eV in the ab plane and 4.92 along c, with a root mean square of 4.50. On their own k-mesh, these sums have 0.48 states per eV and atom at the Fermi level.", "The resistivity times λ is 17.2 × 10⁻¹⁶ Ω m² in the ab plane and 13.9 along c, with a harmonic mean of 15.9."]}, "run_times": {"this_property": ["r²SCAN+rVV10 single point with band energies, 7 runs (10 atoms, 180 k-points): from 7 s (bands at 50 k-points) to 34 s (bands at 320 k-points) on 16 vCPUs, summing to 2.4 min.", "BoltzTraP2, band interpolation and Boltzmann transport, 4 runs (10 atoms, 6 bands): from 5 s (50 irreducible k-points) to 9 s (914 irreducible k-points) on 4 vCPUs (AMD EPYC), summing to 25 s.", "Together these used 40 vCPU-minutes."]}}